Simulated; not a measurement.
{"material": "amorphous Zn₇₄Hf₁₅Sn₁₁ oxide", "nominal_atomic_percent": {"Hf": 6.64, "O": 55.75, "Sn": 4.87, "Zn": 32.74}, "how_its_cells_were_made": "The learned potential PET-MAD-S 1.6 cooled 6 melts of about 101 atoms (starting temperature 2300 to 2700 K) at 57 to 150 K/ps, with its pressure corrected to DFT's, to 45% of their starting temperature, and then to 300 K in a few ps. VASP, in r²SCAN+rVV10 without spin, then relaxed each glass's atoms and volume at 0 K. Springs kept the hot anions from pairing. So fast a quench leaves more disorder than a real glass has, and the composition may really crystallise or unmix.", "cell": "Number 2 of 6. One cell's values scatter about the glass's.", "atoms_in_the_cell": {"Hf": 6, "O": 55, "Sn": 5, "Zn": 33}, "structure": {"method": "A learned potential's quench, last relaxed in r²SCAN+rVV10 by our DFT code.", "cubic_cell_side_angstrom": 10.584, "positions_angstrom": {"Hf": [[5.38, 9.96, 4.68], [0.33, 1.0, 6.73], [7.14, 3.32, 9.65], [2.35, 3.89, 6.25], [5.64, 4.57, 6.21], [6.47, 8.05, 6.83]], "O": [[2.08, 4.62, 4.37], [0.44, 3.64, 2.25], [1.99, 7.76, 5.53], [6.5, 9.45, 10.54], [4.11, 8.05, 0.64], [9.71, 6.8, 6.47], [3.06, 2.58, 7.8], [9.23, 1.83, 3.61], [8.87, 1.16, 6.3], [1.58, 10.54, 7.82], [2.43, 8.04, 8.23], [7.32, 1.44, 9.05], [2.31, 3.12, 10.41], [6.79, 0.6, 3.91], [3.48, 0.0, 5.39], [4.62, 9.67, 2.85], [7.66, 6.92, 9.11], [7.38, 9.08, 5.21], [1.42, 2.01, 5.39], [3.94, 5.58, 9.81], [9.12, 7.59, 0.75], [4.92, 8.17, 5.56], [3.85, 0.14, 9.56], [5.64, 0.16, 6.67], [1.44, 5.04, 7.64], [3.37, 2.18, 2.79], [1.48, 10.01, 3.07], [10.18, 4.07, 5.64], [8.4, 5.04, 3.15], [5.32, 5.32, 4.28], [10.23, 5.37, 9.88], [4.2, 3.11, 5.55], [1.31, 8.8, 0.59], [5.76, 4.3, 8.29], [10.37, 6.99, 3.59], [6.97, 3.22, 5.7], [5.31, 2.53, 10.37], [10.34, 9.83, 5.61], [9.23, 10.37, 0.09], [6.82, 5.06, 0.39], [6.54, 3.2, 2.41], [8.75, 3.03, 0.28], [6.93, 6.18, 6.43], [2.99, 7.04, 2.95], [3.74, 5.5, 6.47], [0.82, 1.08, 0.6], [6.76, 7.24, 2.42], [9.3, 9.48, 2.92], [1.52, 5.95, 1.05], [10.57, 2.13, 8.35], [5.16, 7.67, 8.32], [8.48, 4.06, 8.18], [4.45, 4.72, 1.89], [7.86, 9.28, 7.85], [10.16, 8.36, 8.89]], "Sn": [[8.65, 0.0, 4.47], [8.29, 8.78, 9.84], [0.05, 10.07, 1.53], [3.46, 6.23, 1.09], [6.45, 5.25, 2.54]], "Zn": [[4.14, 8.87, 9.43], [9.57, 8.67, 7.02], [0.82, 4.27, 0.34], [3.44, 6.42, 8.13], [2.37, 1.4, 9.34], [8.51, 5.92, 7.67], [5.79, 8.71, 1.6], [2.94, 8.92, 2.16], [1.04, 6.8, 6.92], [0.34, 7.14, 10.53], [0.21, 3.05, 4.1], [5.71, 0.58, 9.92], [9.7, 1.55, 10.03], [2.77, 9.2, 6.61], [3.94, 3.63, 9.35], [4.87, 2.63, 1.61], [2.54, 0.86, 3.97], [8.54, 5.83, 0.06], [1.87, 2.33, 1.6], [4.21, 1.43, 6.72], [7.17, 2.46, 4.0], [8.98, 3.36, 2.14], [0.72, 8.56, 4.31], [8.7, 3.15, 6.44], [1.24, 5.81, 3.05], [8.69, 7.51, 2.67], [5.87, 6.1, 9.43], [3.7, 6.81, 4.77], [3.82, 3.96, 3.71], [7.34, 0.58, 7.37], [9.46, 5.69, 4.78], [10.5, 4.11, 8.39], [1.29, 9.27, 9.26]]}}, "density": {"method": "The volume that VASP's r²SCAN+rVV10 gave after the learned potential's quench.", "known_error": "It was 4% from the measured density (root mean square) in 45 oxide glasses and dense films.", "g_per_cm3": 6.59}, "thermal_conductivity": {"method": "Calculated by the harmonic theory of Allen and Feldman, in r²SCAN+rVV10 without spin, by our plane-wave PAW DFT code. That relaxed the cell's atoms again at its volume, to 0.003 eV/Å, and found its force constants by perturbation theory, at 500 eV and Γ. They were interpolated to 4×4×4 wavevectors, with the long-ranged forces of the Born charges. A mode's diffusivity sums its couplings to the others by the heat flux, and we gave that sum's delta function a Gaussian's standard deviation of 0.96 meV, which is four spacings of the lower half of the modes. The modes have Bose–Einstein statistics, and the structure is frozen at every temperature. Anharmonicity, the long free paths of sound waves, any electrons' heat and a film's interfaces are left out.", "known_error": "It usually reads low, and it failed its check on films. For about 55 bulk oxide glasses at room temperature, it gave a median 0.8 of the measured value, and 0.65 to 1.1 for eight in ten. About a quarter of those were measured as diffusivities, which we multiplied by our own heat capacities. For 19 oxide and nitride films the median was 0.8 too, but that range was 0.5 to 1.6, and it predicted the changes between one laboratory's films no better than assuming none. In–Zn and In–Ga–Zn oxides read 0.45 to 0.75, and no oxide of Hf or Zr could be checked. Other temperatures are nearly unchecked, and the cold values can be much lower still, as Si₃N₄'s was at 100 K.", "cautions": ["Some of these results are doubtful; see the notes after them."], "at_300_k_w_per_m_k": 0.829, "along_x_y_and_z_at_300_k_w_per_m_k": [0.847, 0.837, 0.802], "by_temperature_w_per_m_k": {"100 K": 0.473, "150 K": 0.615, "200 K": 0.714, "250 K": 0.782, "300 K": 0.829, "400 K": 0.885, "500 K": 0.916, "600 K": 0.934}, "notes_on_the_results": {"cautions": ["In this cell, the Bragg reflections are near or over our limit for a glass, so there may be some crystalline order."]}}, "dielectric_response": {"method": "Perturbation theory in r²SCAN+rVV10 by our DFT code, on a shifted 2×2×2 mesh, with the ions' part from the harmonic modes at Γ. One soft mode can dominate that part in a cell.", "known_error": "These weren't themselves checked against measurements. In 356 oxide cells both constants were a median 2% above those of a method in VASP, whose static constant erred by about 25% against measured oxides. That one was 1.6 to 1.8 times too high for five of nine films with much La or Zr, and only 0.4 to 0.6 of the four highest measured constants, those of Nb₂O₅, SrTa₂O₆, LaLuO₃ and a bismuth borate.", "electronic_dielectric_constant": 4.26, "static_dielectric_constant": 18.9, "mean_born_charges_e": {"Hf": 4.79, "O": -2.18, "Sn": 3.95, "Zn": 2.16}}, "notes_on_the_results": {"remarks": ["1 of the 6 melts showed Bragg peaks at first, and ended amorphous only when cooled again, faster."]}, "run_times": ["r²SCAN+rVV10 relaxation, perturbation theory with a field and Allen–Feldman sums in our DFT code (99 atoms): 1,092 s on 16 vCPUs (AMD EPYC)."]}